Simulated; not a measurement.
{"fragment": "TaCl4", "formula": "TaCl4", "face": "TaSi₂(10-12)", "about": "Part of a network of reactions for the thermal atomic layer deposition of TaSi2 on itself. The slab was cut from the crystal at rev-vdW-DF2's lattice (a = 4.800, c = 6.586 Å), and is 7.6 Å thick, with its lowest 52% of atoms held and Si outermost. In rev-vdW-DF2 it had the lowest surface energy of 24 endings of 6 low-index faces that aren't polar, each in its smallest cell, at chemical potentials midway between those of the film's equilibria with its two neighbouring solids. In rev-vdW-DF2's tests of this slab with Cl, CO and an adatom, a finer k-mesh than the energies' moved an energy of adsorption by up to 0.009 eV (0.6%), a wider cell (where the site was the same) by 0.01 eV (0.7%), and more held layers by 0.06 eV (3.8%), where the percentages are of those energies' mean size.", "method": "Plane-wave PAW DFT. rev-vdW-DF2 made the structures and vibrations, from starts that learned potentials proposed, and r²SCAN+rVV10, optB88-vdW and RPBE are single points on those structures. optB88-vdW is close kin to rev-vdW-DF2, so their agreement shows little, and RPBE has no dispersion, so it binds large fragments too weakly. A star marks what is adsorbed. Each fragment is alone in its cell on a clean face, where a film that grows is crowded and rough. Energies are electronic, with no zero-point energy unless they say so. The slab is Ta27Si60, with its lowest 45 atoms held, in a cell of 1.53 nm² by 25 Å, with a dipole correction. Its k-mesh is 2×2 shifted for structures and 3×3 shifted for energies, which are extrapolated from a Gaussian smearing of 0.2 eV. Each energy had a search for lower electronic states. rev-vdW-DF2's also tested for a magnet, and the other methods have spin only where it found one. Free molecules and solids were relaxed in rev-vdW-DF2 too, in cells and meshes of their own, and each method has one cutoff for them and the slab. Atoms count as bonded within 1.22 times the sum of their covalent radii plus 0.1 Å, and hollows of different stacking aren't told apart. Wavenumbers are with the slab held still, so by the reduced mass the stretch of a bond to one of its atoms is too low, by up to about half where that atom is much the lighter.", "search": "The learned potential PET-MAD relaxed 112 starts, which were made by docking it at random sites. It then tried 96 changes to the lowest. Another learned potential relaxed 144 more starts. DFT relaxed 4 of the proposed structures.", "known_errors": ["Against 9 binding energies of H, O and small molecules on Ru, Rh and Ir, derived from measurements, the mean absolute error was 0.33 eV (29% of the mean size) in rev-vdW-DF2, 0.49 (43%) in r²SCAN+rVV10, 0.33 (29%) in optB88-vdW and 0.29 (25%) in RPBE. In rev-vdW-DF2, all of them were too strong. RPBE's error is mostly that of NH₃ and two alkanes, which it binds too weakly or not at all. In rev-vdW-DF2, 7 differences between them of over 0.2 eV (0.61 on average) were 25% off, and 100% had the right sign. So rev-vdW-DF2 missed our pass mark (0.2 eV and 25%, with differences under 50% off and 85% right in sign). Trends between faces are barely tested. No measured case had a halogen, a precursor or a large ligand, or was on Mo or a compound.", "In all 26 whole reactions that were checked against tabulated enthalpies (of metal halides, carbonyls and RuO₄), all four methods put the way from the gaseous precursor to the film too far uphill, by a mean 1.6 to 1.9 eV a molecule (47% to 57% of the mean size). Their spread doesn't show this error, and how it's shared among the steps is unknown.", "A random 75 early fragments were searched again, about three times as hard and from another seed. In rev-vdW-DF2 that found a state over 0.1 eV lower (3% of a mean formation energy) in 6 of them, by at most 0.8 eV. The larger ones among them had had about 50 to 65 starts on PET-MAD, where later ones have 112."], "first_starts_that_became_something_else_on_PET-MAD": {"TaCl3* + Cl*": 18}, "adsorption_energy_eV": {"reaction": "TaCl4(g) → TaCl4*", "unpaired_electrons_in_the_gas": 1, "rev-vdW-DF2": -2.58, "r²SCAN+rVV10": -2.52, "optB88-vdW": -2.4, "RPBE": -0.94, "range": "1.64 eV, 78% of their mean size (0.18 eV without RPBE)", "signs": "agree"}, "formation_energy_eV": {"reaction": "Ta(solid) + 4 HCl(g) → TaCl4* + 2 H2(g)", "rev-vdW-DF2": -4.85, "r²SCAN+rVV10": -5.07, "optB88-vdW": -4.98, "RPBE": -3.31, "range": "1.76 eV, 39% of their mean size (0.22 eV without RPBE)", "signs": "agree"}, "desorption": {"about": "Whole, by detailed balance with an ideal gas, assuming that every collision sticks with no barrier, on 15 sites a nm². It may react sooner. The adsorbate's atoms vibrate harmonically on a rigid slab, with imaginary modes and those under 50 cm⁻¹ raised to that, which understates the entropy of what is loosely bound.", "°C": [200, 300, 400], "rev-vdW-DF2_zero_point_change_on_adsorbing_eV": 0.02, "free_energy_of_adsorption_at_10_Pa_eV": {"rev-vdW-DF2": [-1.12, -0.83, -0.54], "r²SCAN+rVV10": [-1.05, -0.76, -0.47], "optB88-vdW": [-0.94, -0.64, -0.36], "RPBE": [0.53, 0.82, 1.11]}, "log10_rate_constant_per_s": {"rev-vdW-DF2": [-8.3, -3.7, -0.5], "r²SCAN+rVV10": [-7.6, -3.1, 0.0], "optB88-vdW": [-6.3, -2.1, 0.9], "RPBE": [9.3, 10.8, 11.9], "range": [17.6, 14.5, 12.4], "range_without_RPBE": [2.0, 1.6, 1.4]}}, "in_rev-vdW-DF2": {"bonded": "Ta to 5 Si and 2 Ta; Cl to 1 Si (×2); Cl to 1 Ta (×2)", "bonds_to_the_slab_Å": {"Ta1–Si(s)": [2.52, 2.54, 2.78, 2.81, 3.02], "Ta1–Ta(s)": [3.04, 3.14], "Cl2–Si(s)": [2.23], "Cl3–Ta(s)": [2.63], "Cl4–Ta(s)": [2.62], "Cl5–Si(s)": [2.29]}, "own_bonds_Å": {"Ta1–Cl2": 2.82, "Ta1–Cl3": 2.59, "Ta1–Cl4": 2.57, "Ta1–Cl5": 2.7}, "bader_charge_e": -1.22, "bader_charges_e": {"Ta1": 1.3, "Cl2": -0.67, "Cl3": -0.6, "Cl4": -0.6, "Cl5": -0.65}, "work_function_eV": {"clean": 4.94, "with_it": 5.11}, "d_band_centre_of_the_bonded_atoms_when_clean_eV": 0.62, "largest_move_of_a_slab_atom_Å": 0.34, "wavenumbers_cm-1": "58 81 94 100 114 119 139 142 143 176 193 223 236 243 253", "poses_and_their_eV_above_it_on_the_structures_mesh": [["Ta to 5 Si and 2 Ta; Cl to 1 Si (×2); Cl to 1 Ta (×2)", 0.0], ["Ta to 3 Si and 3 Ta; Cl to 1 Ta (×3)", 0.11]], "structure_Å": "Ta1 0.00 0.00 0.92; Cl2 2.51 0.14 2.20; Cl3 -2.31 -0.56 1.95; Cl4 0.23 2.37 1.88; Cl5 0.20 -2.42 2.10; Si(s) -0.15 -0.04 -1.60; Ta(s) -2.53 -1.03 -0.63; Ta(s) 0.68 2.49 -0.70; Si(s) 1.68 -1.53 -0.68; Si(s) -0.72 -2.80 0.04; Si(s) 2.56 0.79 0.07; Si(s) -1.84 1.46 -0.06"}, "doubts": ["Some of these results are doubtful; see the notes after them."], "notes_on_the_results": {"doubts": ["In DFT 1 of its 4 starts didn't stay whole, and the lowest of those became TaCl3* + Cl*, so this minimum may be a high and short-lived one, whose energy is no guide to how strongly the face binds it."]}, "run_times": ["a search for a fragment's poses with the learned potential PET-MAD (92 atoms): 938 s on 16 vCPUs (AMD EPYC).", "relaxations with a learned potential, and not DFT (92 atoms): 21 s on one shared H100.", "rev-vdW-DF2 relaxation of a slab, 5 runs (87 to 92 atoms): 36 to 463 s each on 16 vCPUs (AMD EPYC).", "rev-vdW-DF2 single point on a slab, with a search for lower electronic states, 3 runs (87 to 92 atoms): 24 to 414 s each on 16 vCPUs (AMD EPYC).", "r²SCAN+rVV10 single point on a slab, with a search for lower electronic states, 2 runs (87 to 92 atoms): 135 to 292 s each on 16 vCPUs (AMD EPYC).", "optB88-vdW single point on a slab, with a search for lower electronic states, 2 runs (87 to 92 atoms): 43 to 108 s each on 16 vCPUs (AMD EPYC).", "RPBE single point on a slab, with a search for lower electronic states, 2 runs (87 to 92 atoms): 48 to 77 s each on 16 vCPUs (AMD EPYC).", "rev-vdW-DF2 force constants of an adsorbate by finite differences in the DFT code (92 atoms): 753 s on 16 vCPUs (AMD EPYC)."]}